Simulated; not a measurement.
{"formula": "BaAuZn", "space_group": "P6_3/mmc", "property": "Mössbauer parameters", "of": {"nucleus": "197Au"}, "method": {"name": "r²SCAN", "program": "dft", "known_error": "Those of linear gold(I) were 11 to 38% too small, and those of square-planar gold(III) up to 1.9 mm/s off, most of all where the measured one is near zero."}, "notes": ["Spin–orbit coupling is left out, which can move the gradients at and beside Au. In our tests it moved some heavy elements' by next to nothing, and Bi's in Bi₂Se₃ by over half.", "The line was fitted to shifts from −1.47 to +2.45 mm/s, so one outside that range may be further off."], "values": {"sites": {"Au": {"isomer_shift_mm_per_s": null, "quadrupole_splitting_mm_per_s": 2.78, "Vzz_1e21_V_per_m2": 26.2, "asymmetry": 0, "Vzz_axis": "along c"}}}, "structure": {"cell": {"a": 4.631, "c": 9.002}, "sites": [["Ba", "2a", 0, 0, 0], ["Au", "2c", "1/3", "2/3", 0.25], ["Zn", "2d", "1/3", "2/3", 0.75]], "relaxed_in": "r²SCAN", "starting_structure": "a calculated one, made by putting other elements into a structure from the Materials Project or the Crystallography Open Database and relaxing it with the learned potential PET-OMat"}, "ground_state": {"method": "r²SCAN", "program": "dft", "energy_above_hull_meV_per_atom": 0, "magnetic_order": "none"}, "notes_on_the_results": {"notes": ["The parameters are for atoms at rest. Velocities are for the γ ray of 77.3 keV. The splitting has the sign of eQVzz, for the ground level's tabulated quadrupole moment Q of +547 mb (Stone, IAEA, INDC(NDS)-0833, 2021).", "At Au the isomer shift comes out as +5.90 mm/s.", "By Löwdin's projections in the DFT code, Au's d orbitals hold 9.74 electrons, and dxy + dx²−y² − (dxz + dyz)/2 − dz² is −0.01, with z along the axis of Vzz. These counts move charge from anions to cations, so they compare only between sites with like neighbours, and to about 0.03 electron. A positive imbalance makes Vzz more positive, but uneven p orbitals, which aren't counted, often outweigh it.", "The isomer shift is against a source in Pt, from the density at the nucleus by a straight line that is fitted to the measured shifts of 12 sites. It misses those by nearly a fifth of their range, so the shift isn't given as a value."]}, "run_times": {"this_property": ["r²SCAN single point with electric field gradients (6 atoms, 2,700 k-points): 62 s on 4 vCPUs (Intel Xeon).", "r²SCAN single point with electric field gradients on a coarser k-mesh as a check (6 atoms, 1,372 k-points): 18 s on 4 vCPUs (Intel Xeon).", "r²SCAN single point (6 atoms, 726 k-points): 14 s on 4 vCPUs (AMD EPYC).", "Together these used 6.3 vCPU-minutes."]}}